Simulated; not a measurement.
{"formula": "PdSbSe", "space_group": "P2_13", "property": "surface energy and work function", "of": {"face": "(1 1 0)", "termination": "Se, with Pd2SbSe at 1.19 Å beneath it as cut"}, "method": {"name": "r²SCAN on a slab", "program": "dft", "known_error": "In our r²SCAN tests, work functions were 0.2 eV too low on average and up to 0.7 (37 faces of 16 crystals), and five elements' mean surface energies within 21% of measurement; compounds' are untested."}, "notes": ["The surface stress is rough: in our test on one face of a metal, it went from 0.8 to 1.9 N/m with the mesh and the thickness.", "The cut isn't flat, but goes round some atoms.", "The cut breaks 6.9 Pd–Se (2.66 Å), 3.5 Pd–Sb (2.66 Å) and 3.5 Sb–Se (2.65 Å) bonds per nm², for the two new faces together.", "The slab is bare and stoichiometric. A learned potential (PET-OMat) chose its cut and starting positions, from which r²SCAN relaxed it. A reconstruction may have been missed, and no other thickness was tried.", "The values leave out spin–orbit coupling."], "values": {"surface_energy_J_per_m2": 0.79, "work_function_eV": 5.14, "tensile_surface_stress_averaged_over_directions_N_per_m": 1.5, "outer_atoms_move_out_from_slab_middle_A": {"Se": -0.3}}, "structure": {"cell": {"a": 6.389}, "sites": [["Pd", "4a", 0.2515, 0.2515, 0.2515], ["Sb", "4a", 0.6283, 0.6283, 0.6283], ["Se", "4a", 0.8675, 0.8675, 0.8675]], "relaxed_in": "r²SCAN", "starting_structure": "a measured one from the Crystallography Open Database", "slab": {"atoms": 36, "thickness_A": 13.6, "surface_cell": {"a": 6.39, "b": 9.04, "gamma": 90.0}}}, "ground_state": {"method": "r²SCAN", "program": "dft", "energy_above_hull_meV_per_atom": 0, "magnetic_order": "none"}, "notes_on_the_results": {"notes": ["Another cut of this face gives 0.72 J/m²."]}, "run_times": {"this_property": ["The learned potential PET-OMat, first guess at the structure, which DFT may not use (12 atoms): 10 s on 4 vCPUs (Intel Xeon).", "The learned potential PET-OMat, screening and relaxations of candidate slabs, 3 runs (at most 112 atoms): from 48 s (1 face) to 2.8 min (8 faces) on 16 vCPUs (Intel Xeon), summing to 4.6 min.", "r²SCAN relaxation in a fixed cell (24 atoms, 36 k-points, cell with vacuum, 5 steps): 2.1 min on 4 vCPUs (AMD EPYC).", "r²SCAN relaxation in a fixed cell, 3 runs (cell with vacuum): from 1.9 min (36 atoms, 24 k-points, 6 steps) to 2.6 min (36 atoms, 24 k-points, 7 steps) on 16 vCPUs (Intel Xeon), summing to 7.0 min.", "r²SCAN single point, 2 runs: 56 s (12 atoms, 891 k-points) and 3.4 min (24 atoms, 81 k-points, cell with vacuum) on 4 vCPUs.", "r²SCAN single point, 5 runs: from 51 s (12 atoms, 828 k-points) to 2.8 min (48 atoms, 36 k-points, cell with vacuum) on 16 vCPUs (Intel Xeon), summing to 7.6 min.", "Together these used 5.6 vCPU-hours.", "These runs were for 4 cuts of its faces together."]}}